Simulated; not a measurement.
{"formula": "Sc5Ge3", "space_group": "P6_3/mcm", "property": "lattice thermal conductivity", "of": {"temperature_K": 300}, "method": {"name": "the phonons' Boltzmann equation with three-phonon, four-phonon and isotope scattering but none by electrons, and wave-like tunnelling between branches, on forces from r²SCAN", "program": "The DFT code, phono3py 4.13 and FourPhonon 1.3, with our own scripts for the force constants", "known_error": "In our test on six metals, against the lattice's part in published calculations that have the electrons' scattering, three came within 15% and three were about 2 to 4 times too high, and four carbides and nitrides that we checked for their high values were 4 to 9 times too high."}, "notes": ["The conductivity is a mean over directions, for the perfect lattice as it is at 0 K, whether or not that survives to this temperature.", "The force constants were fitted to the forces in 54 randomly displaced supercells, without the long-range forces of Born charges, which need a gap.", "In r²SCAN the crystal has no gap, or one of under 0.1 eV. Heat that electrons carry, which is most of a good metal's, is left out, and so is their scattering of phonons. In our test, InAs, InSb and black phosphorus, whose calculated gaps are under 0.1 eV, came within 13% of their measured conductivities. Cu, TiC and θ-TaN came within 15% of the lattice's part in published calculations that have that scattering, but W was 4 times as high. Al was about 2 to 3.5 times as high as published even without it.", "The strongest bonds set the cubic forces' share, which says little of a loosely held atom.", "The carriers' medians are weighted by the heat that each mode carries, and that of the free path needn't be the product of the other two. These medians follow whichever modes still carry the heat, so more scattering can raise them.", "Branches are counted from the lowest at each wavevector.", "The phonons' mesh has 441 wavevectors, and a listed mode's share of the heat is that of all its equivalent wavevectors together. The modes nearest Γ also stand for the longer waves that the mesh misses, so their shares, and those of the lowest frequencies, depend on the mesh.", "Tunnelling between branches is in the conductivity, and is left out of the shares of the heat and of the medians. Tunnelling isn't calculated again for any figure in grains, with one isotope or without four-phonon scattering.", "The grains' walls are taken to scatter every phonon.", "The heat capacity and the diffusivity too are the vibrations' alone.", "The supercells' electrons are smeared by 0.2 eV, which weakens any anomaly that comes from the Fermi surface.", "Wavevectors q are in the reciprocal axes of the conventional cell."], "values": {"conductivity_W_per_m_K": 7.0, "conductivity_by_axis_W_per_m_K": {"a": 7.2, "b": 7.2, "c": 6.8}, "isotopically_pure_conductivity_W_per_m_K": 7.4, "conductivity_in_100_nm_grains_W_per_m_K": 4.8, "lattice_thermal_diffusivity_mm2_per_s": 3.7, "isochoric_heat_capacity_MJ_per_m3_K": 1.92, "heat_carriers": {"median_free_path_nm": 38, "median_speed_km_per_s": 3.4, "median_lifetime_ps": 10.0, "percent_of_heat_capacity_that_carries_half_the_heat": 1.3}, "frequency_below_which_heat_is_carried_cm-1": {"50%": 83, "90%": 185}, "percent_of_heat_by_frequency_cm-1": {"0 to 50": 25, "50 to 75": 19, "75 to 100": 19, "100 to 125": 11, "125 to 150": 8, "150 to 175": 6, "175 to 200": 4, "200 to 225": 3, "over 225": 5}, "percent_of_heat_by_branch": {"1": 16, "2": 20, "3": 16, "4": 3, "5": 10, "6": 1, "7 to 48": 34}, "modes_that_carry_the_most_heat": [{"branch": 3, "at": "q = (1/7, 0, 0)", "equivalent_wavevectors": 6, "frequency_cm-1": 46, "speed_km_per_s": 6.5, "lifetime_ps": 29, "percent_of_heat": 5.8}, {"branch": 3, "at": "q = (1/7, 0, 1/9)", "equivalent_wavevectors": 12, "frequency_cm-1": 57, "speed_km_per_s": 5.9, "lifetime_ps": 17, "percent_of_heat": 4.6}, {"branch": 2, "at": "q = (1/7, 0, 0)", "equivalent_wavevectors": 6, "frequency_cm-1": 29, "speed_km_per_s": 4.1, "lifetime_ps": 47, "percent_of_heat": 3.8}, {"branch": 2, "at": "q = (1/7, 0, 1/9)", "equivalent_wavevectors": 12, "frequency_cm-1": 37, "speed_km_per_s": 3.9, "lifetime_ps": 30, "percent_of_heat": 3.5}, {"branch": 1, "at": "q = (1/7, 0, 0)", "equivalent_wavevectors": 6, "frequency_cm-1": 26, "speed_km_per_s": 3.7, "lifetime_ps": 50, "percent_of_heat": 3.3}, {"branch": 5, "at": "q = (1/7, 1/7, 1/9)", "equivalent_wavevectors": 12, "frequency_cm-1": 85, "speed_km_per_s": 5.7, "lifetime_ps": 12, "percent_of_heat": 2.6}, {"branch": 1, "at": "q = (1/7, 0, 1/9)", "equivalent_wavevectors": 12, "frequency_cm-1": 36, "speed_km_per_s": 3.7, "lifetime_ps": 23, "percent_of_heat": 2.5}, {"branch": 5, "at": "q = (2/7, 0, 1/9)", "equivalent_wavevectors": 12, "frequency_cm-1": 95, "speed_km_per_s": 5.3, "lifetime_ps": 12, "percent_of_heat": 2.0}], "heat_capacity_weighted_anharmonic_linewidth_percent_of_frequency": 0.66, "cubic_forces_at_classical_thermal_displacements_percent_of_harmonic": 15, "four_phonon_percent_of_heat_carrying_phonons_scattering": 8, "tunnelling_percent_of_conductivity": 4}, "structure": {"cell": {"a": 7.936, "c": 5.902}, "sites": [["Sc", "4d", "1/3", "2/3", 0], ["Sc", "6g", 0.2412, 0, 0.25], ["Ge", "6g", 0.6072, 0, 0.25]], "relaxed_in": "r²SCAN", "starting_structure": "a calculated one from the Materials Project"}, "ground_state": {"method": "r²SCAN", "program": "dft", "energy_above_hull_meV_per_atom": 0, "magnetic_order": "none"}, "notes_on_the_results": {"notes": ["The conductivity would be 9% higher without four-phonon scattering, and 1% lower in the relaxation-time approximation.", "Our own correction for the longest sound waves, which phono3py's mesh samples poorly, gives 12% of the conductivity.", "A separate calculation of its harmonic spectrum, by frozen waves, found no imaginary mode at its own wavevectors."]}, "run_times": {"this_property": ["Drawing of randomly displaced supercells: 1 s on 4 vCPUs (Intel Xeon).", "r²SCAN single point, 58 runs: from 39 s (48 atoms, 18 k-points) to 6.5 min (80 atoms, 36 k-points) on 16 vCPUs, summing to 1.8 h.", "phono3py and FourPhonon, phonon Boltzmann transport with three-phonon scattering and randomly sampled four-phonon processes, after a fit of force constants to given forces (16 atoms, 441 three-phonon q-points): 2.1 min on 16 vCPUs (AMD EPYC).", "Together these used 30 vCPU-hours."]}}